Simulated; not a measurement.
{"formula": "Li2TaNbRu2Si2", "space_group": "P-4m2", "property": "effective masses", "method": {"name": "r²SCAN without spin–orbit coupling or phonons, as the bare bands' conductivity masses, averaged over each edge's carriers at 300 K", "program": "The DFT code and BoltzTraP2 26.3.1", "known_error": "We have no test on the edges of a gap that may lie between d levels, whose masses depend strongly on the functional."}, "notes": ["A carrier's mass is the harmonic mean over directions.", "The distance to the next band is the least at one k-point, among the states within 0.1 eV of the edge.", "Spin–orbit coupling on its heavy atoms can change the masses markedly.", "The remaining notes are on the crystal's structure and ground state.", "In an intermetallic compound, boride, carbide or silicide of a transition metal, the gap in r²SCAN can be too wide as well as too narrow."], "caution": "Some of these results are doubtful; see the notes after them.", "values": {"electron_mass_mₑ": 0.35, "electron_masses_by_direction_mₑ": {"in the ab plane": 0.37, "along c": 0.31}, "electron_density_of_states_mass_mₑ": 0.36, "effective_density_of_conduction_states_at_300_K_per_cm3": 5.3e+18, "conduction_bottom_at": "M", "distance_to_the_next_conduction_band_eV": 0.11, "hole_mass_mₑ": 0.65, "hole_masses_by_direction_mₑ": {"in the ab plane": 0.66, "along c": 0.63}, "hole_density_of_states_mass_mₑ": 1.4, "effective_density_of_valence_states_at_300_K_per_cm3": 4.3e+19, "valence_top_at": "R", "distance_to_the_next_valence_band_eV": 0.01}, "structure": {"cell": {"a": 4.25, "c": 6.013}, "sites": [["Li", "2g", 0, 0.5, 0.2512], ["Ta", "1a", 0, 0, 0], ["Nb", "1c", 0.5, 0.5, 0.5], ["Ru", "2g", 0, 0.5, 0.7506], ["Si", "1b", 0.5, 0.5, 0], ["Si", "1d", 0, 0, 0.5]], "relaxed_in": "r²SCAN", "starting_structure": "a calculated one from the Open Quantum Materials Database"}, "ground_state": {"method": "r²SCAN", "program": "dft", "energy_above_hull_meV_per_atom": 0, "magnetic_order": "none"}, "notes_on_the_results": {"notes": ["The gap of these bands, 0.49 eV, is well under HSE06's with spin–orbit coupling, 0.87, but HSE06 can overstate the gaps of such compounds, so either may be the nearer."]}, "run_times": {"this_property": ["r²SCAN single point with band energies, 3 runs (8 atoms, 192 k-points): from 17 s (bands at 51 k-points) to 26 s (bands at 254 k-points) on 4 vCPUs (Intel Xeon), summing to 61 s.", "r²SCAN single point with band energies, 3 runs (8 atoms, 192 k-points): from 4 s to 12 s (both of those: bands at 320 k-points) on 16 vCPUs, summing to 27 s.", "BoltzTraP2, band interpolation and Boltzmann transport (8 atoms, 6 bands, 588 irreducible k-points): 27 s on 4 vCPUs (Intel Xeon).", "Together these used 13 vCPU-minutes."]}}